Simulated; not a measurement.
{"formula": "KBiP2Se6", "space_group": "P2_1", "property": "refractive index and optical absorption", "method": {"name": "r²SCAN with spin–orbit coupling, by independent particles, with the shift that would give HSE06's gap without the coupling, and without excitons, local fields or phonons", "program": "dft", "known_error": "In our tests it missed 15 measured gaps of compounds of Tl, Pb or Bi by 0.4 eV on average, mostly too low, and eight refractive indices were 4% too high."}, "notes": ["Each transition is smeared by 0.1 eV, which limits how well an onset is placed.", "Local fields, which are strong in a molecule or a molecular ion, would lower the index most along its bonds, and can halve the birefringence.", "The remaining notes are on the crystal's structure and ground state.", "Without spin–orbit coupling, the gap in r²SCAN+rVV10 of a compound of Pb, Bi or Po can be far wider than the real one, as it is in PbTe and Bi₂Te₃.", "With spin–orbit coupling a gap in r²SCAN+rVV10 is usually too narrow, so it needn't be nearer the real one than the gap without."], "caution": "Some of these results are doubtful; see the notes after them.", "structure": {"cell": {"a": 6.931, "b": 7.632, "c": 10.211, "beta": 91.35}, "sites": [["K", "2a", 0.1958, 0, 0.4968], ["Bi", "2a", 0.2898, 0.763, 0.9788], ["P", "2a", 0.1898, 0.2887, 0.8215], ["P", "2a", 0.3017, 0.5095, 0.6975], ["Se", "2a", 0.0777, 0.6939, 0.2652], ["Se", "2a", 0.0853, 0.7149, 0.7261], ["Se", "2a", 0.1463, 0.41, 0.0177], ["Se", "2a", 0.3353, 0.4206, 0.5021], ["Se", "2a", 0.4268, 0.0945, 0.8228], ["Se", "2a", 0.4373, 0.1003, 0.1904]], "relaxed_in": "r²SCAN+rVV10", "starting_structure": "a measured one from the Crystallography Open Database"}, "values": {"refractive_index_at_long_wavelengths": 2.87, "electronic_permittivity": 8.23, "refractive_index_at_589_nm": 3.66, "refractive_index_at_589_nm_by_polarisation": {"at 23° from a": 3.55, "at 25° from c": 3.65, "along b": 3.78}, "birefringence_at_long_wavelengths": 0.087, "birefringence_at_589_nm": 0.23, "abbe_number": null, "onset_of_direct_absorption_at_1_per_μm_eV": 1.97, "onset_above_band_gap_eV": 0.1, "onset_of_direct_absorption_at_10_per_μm_eV": 2.2, "direct_absorption_at_589_nm_per_μm": 6.1, "efficiency_of_an_ideal_solar_cell_0.5_μm_thick_by_direct_absorption_percent": 21.7}, "measured": ["The measured optical gap is 1.3 eV, at 298 K, by diffuse reflectance, taken here to be of the form with space group P2_1 (Breshears and Kanatzidis).", "A measured optical gap includes the effect of vibrations, which usually narrow it, by as much as 1 eV in the widest gaps. The exciton's binding lowers it too, and only some calculations include that. It can lie above a calculated one where the gap is indirect or forbidden, or where it is read from a Tauc plot, which depends on the kind of transition that is assumed."], "ground_state": {"method": "r²SCAN+rVV10", "program": "dft", "energy_above_hull_meV_per_atom": 0, "magnetic_order": "none"}, "notes_on_the_results": {"notes": ["Every transition is moved up by 0.47 eV, which without the coupling would make the least direct gap 2.64 eV, as in HSE06. The coupling narrows r²SCAN's least direct gap by 0.67 eV, to 1.50 eV, which the shift makes 1.97 eV. It narrows r²SCAN's band gap by 0.65 eV, and the same change turns the 2.52 eV in HSE06 into 1.88 eV.", "The absorption at 589 nm is rough: near that height above the edge, a sum on this k-mesh without the coupling is up to 30% off the converged absorption. The absorption that is given below without the coupling is the converged one.", "Up to 9 eV, the mean ε₂, smoothed by 0.1 eV, has peaks of 6.7 at 2.6 eV, 10 at 3.9 eV and 6.2 at 8.4 eV.", "Light of 589 nm lies above the direct gap, so the index there is the real part of a complex one, which we haven't tested and which can change fast with the wavelength. The mean index rises by 0.0361 from 656 to 486 nm, for an Abbe number of 73.8, which doesn't count, since the crystal absorbs at or near those wavelengths.", "Sunlight (AM1.5G) offers 17.5 mA/cm² above the band gap of 1.88 eV, of which a film 500 nm thick on a mirror, with no reflection at its front, absorbs 15.0 by direct transitions. With only the radiative loss of a perfect absorber with that gap, a film's efficiency would be 21.7%.", "Without the coupling, by the same functional and shift, absorption would reach 1 per μm at 2.64 eV, which is 0.12 eV above its band gap of 2.52 eV; the index at 589 nm would be 3.17; a film's efficiency would be 9.2%."]}, "run_times": {"this_property": ["r²SCAN single point (20 atoms, 24 k-points): 24 s on 4 vCPUs (AMD EPYC).", "r²SCAN single point (20 atoms, 72 k-points): 24 s on 16 vCPUs (AMD EPYC).", "r²SCAN single point with band energies, 2 runs (20 atoms, 24 k-points): 22 s (bands at 28 k-points) and 31 s (bands at 55 k-points) on 16 vCPUs (AMD EPYC).", "HSE06 single point with band energies (20 atoms, 24 k-points, bands at 5 k-points): 51 s on 32 vCPUs (AMD EPYC).", "r²SCAN+SOC single point with band energies (20 atoms, 24 k-points, with a search for the band edges over many further k-points): 54 s on 16 vCPUs (AMD EPYC).", "r²SCAN+SOC single point with independent-particle optics (20 atoms, 36 k-points, 288-point k-mesh for the optics, 194 empty bands): 48 min on 16 vCPUs (AMD EPYC).", "r²SCAN single point with independent-particle optics (20 atoms, 36 k-points, 288-point k-mesh for the optics, 97 empty bands): 5.2 min on 16 vCPUs (AMD EPYC).", "r²SCAN single point with independent-particle optics (20 atoms, 36 k-points, 97 empty bands, k·p interpolation between the k-points): 21 min on 4 vCPUs (AMD EPYC).", "Together these used 17 vCPU-hours."]}}